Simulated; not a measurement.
{"formula": "ReB2", "space_group": "P6_3/mmc", "property": "sound speeds, the Debye temperature, and rough estimates of the thermal conductivity", "method": {"name": "Christoffel's equation for sound, starting from the crystal as relaxed in revPBE+D3", "program": "dft", "run_in": "revPBE+D3", "by_quantity": ["Debye temperature, longitudinal speed of sound, transverse speed of sound: revPBE+D3, from the elastic constants"], "in_general": "The elastic constants, from strained cells in the ground state's own method, give the speeds and the Debye temperature. Cahill's model gives the conductivity of a glass, and Slack's formula a rough one for the crystal, with no scattering calculated and the anharmonicity guessed from Poisson's ratio. In our test on 51 measured crystals, with r²SCAN's elastic constants, Slack's was typically off by a factor of 2.6, either way. The ground state's own program gives the stresses. Our own scripts fit the elastic constants to them, and apply the published formulas."}, "values": {"longitudinal_sound_speed_of_a_polycrystal_in_km/s": 7.63, "shear_sound_speed_of_a_polycrystal_in_km/s": 4.77, "Debye_mean_of_the_sound_speeds_in_km/s": 5.23, "highest_sound_speed_in_any_direction_in_km/s": 9.14, "lowest_sound_speed_in_any_direction_in_km/s": 4.45, "acoustic_impedance_of_a_polycrystal_in_MRayl": 98.7, "Debye_temperature_from_the_elastic_constants_in_K": 751, "least_lattice_thermal_conductivity_at_300_K_by_Cahill's_model_in_W/(m_K)": 1.62, "lattice_thermal_conductivity_at_300_K_by_Slack's_formula_in_W/(m_K)": null}, "structure": {"cell": {"a": 2.877, "c": 7.448}, "sites": [["Re", "2c", "1/3", "2/3", 0.25], ["B", "4f", "1/3", "2/3", 0.5478]], "relaxed_in": "revPBE+D3", "starting_structure": "a measured one from the Crystallography Open Database"}, "notes_on_the_results": {"notes": ["Sound, from the elastic constants by the DFT code's revPBE+D3: in a polycrystal 7.63 km/s lengthwise and 4.77 in shear, from a bulk modulus of 361 GPa, a shear modulus of 295 GPa and a density of 12.93 g/cm³. Its acoustic impedance is 98.7 MRayl.", "The three waves' speeds in km/s are 7.26, 4.71 and 4.45 along a; 9.14, 4.71 and 4.71 along c. Over all directions they range from 4.45 to 9.14.", "Debye temperature: 751 K, from a mean speed of 5.23 km/s, which is over the single crystal's directions and weights the slowest waves most.", "Cahill's model gives 1.62 W/(m K) at 300 K for the conductivity that its lattice would have as a glass, which is roughly the least that it could have.", "In revPBE+D3 it is a metal, whose electrons carry and scatter heat, so Slack's estimate is left out."]}, "run_times": {"this_calculation": ["revPBE+D3 relaxation in a fixed cell for the elastic constants, 4 runs (6 atoms, 4,761 k-points): from 4 s (3 steps) to 24 s (4 steps) on 16 vCPUs, summing to 48 s."]}}